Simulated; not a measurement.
{"formula": "Y3FeAg", "space_group": "P2_1/m", "property": "magnetic ground state among collinear orders", "method": {"name": "r²SCAN", "program": "dft", "known_error": "On metals of V to Ni other than oxides and halides in our tests, it told rightly whether a magnet has a net moment or is an antiferromagnet in 82 of 96, made strong magnets' net moments 14% too large on average, and gave moments to 13 of 22 that have no magnetic order. Its competing phases and elements may have used any of our builds. Put on one zero, their energies agreed within 0.13 meV per atom in nine of ten, but about one magnetic run in fifty ended in another state."}, "notes": ["The moments are spins alone, and a site's is that within a sphere whose radius is about 0.4 of its atom's shortest bond.", "A label such as Y1 counts that element's sites, in the structure's order.", "r²SCAN puts the magnetic metals Cr, Fe and Co too low in energy beside many of their compounds, so one that has been made can seem unstable, most of all where that element is among its competing phases.", "Plain r²SCAN's moments in the antiferromagnetic metals that we tested were about right where the measured ones are large, but 1 to 2 μB too high where those are about 2 μB or less. Plain r²SCAN also gives moments, small or large, to many metals that have no magnetic order."], "caution": "Some of these results are doubtful; see the notes after them.", "structure": {"cell": {"a": 8.472, "b": 3.701, "c": 8.568, "beta": 109.3}, "sites": [["Y", "2e", 0.0603, 0.25, 0.1881], ["Y", "2e", 0.5905, 0.25, 0.8393], ["Y", "2e", 0.7722, 0.25, 0.4329], ["Fe", "2e", 0.4159, 0.25, 0.4319], ["Ag", "2e", 0.2277, 0.25, 0.8596]], "relaxed_in": "r²SCAN", "starting_structure": "a calculated one from the Alexandria database"}, "values": {"magnetic_order": "antiferromagnetic", "kind_of_order_is_decided_in_this_method": true, "net_moment_μB_per_formula_unit": 0.0, "site_moments_μB": {"Y1": [0.14, -0.14], "Y2": [0.24, -0.24], "Y3": [0.19, -0.19], "Fe": [2.54, -2.54]}, "list_of_orders": [{"order": "parallel spins", "energy_meV_per_magnetic_atom": 0}, {"order": "spins opposed in none of the Fe–Fe pairs at 2.38 Å, half at 7.73 Å and all at 8.30 Å", "energy_meV_per_magnetic_atom": 7.7}, {"order": "the ground state's order (spins opposed in none of the Fe–Fe pairs at 2.38 Å, all at 7.73 Å and none at 8.30 Å)", "energy_meV_per_magnetic_atom": 10.1}, {"order": "spins opposed in none of the Fe–Fe pairs at 2.38 Å, all at 7.73 Å and all at 8.30 Å", "energy_meV_per_magnetic_atom": 27}, {"order": "spins opposed in all of the Fe–Fe pairs at 2.38 Å, none at 7.73 Å and all at 8.30 Å", "energy_meV_per_magnetic_atom": 281}]}, "ground_state": {"method": "r²SCAN", "program": "dft", "energy_above_hull_meV_per_atom": 61}, "notes_on_the_results": {"notes": ["By their coarse meshes of k-points, the list's energies can be several meV off.", "Spins are parallel out to 7.40 Å, and opposed in all of the Fe–Fe pairs at 7.74 Å and in none at 8.20 Å. The spins form alternating (1 0 −2) layers, 4.2 Å apart.", "This is the lowest state found from 11 collinear starts. The list's distances and energies, per Fe, are from rougher runs with fewer k-points, on the structure relaxed from parallel spins. With the two compared states relaxed and with the full k-points, this state lies 5.5 meV per Fe below parallel spins. The list leaves out further states, from +36 up.", "This order ends lower than in the list, after a relaxation that strains the crystal by up to 1.7% and shifts atoms by up to 0.09 Å."]}}